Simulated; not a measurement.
{"formula": "NaAg3ZrTe4", "space_group": "P-43m", "property": "band gap", "method": {"name": "HSE06, without phonons or spin–orbit coupling, but for the values that name the coupling", "program": "dft", "known_error": "In our tests on nine compounds of Cu with an early transition metal, HSE06 was usually too wide, by 0.3 eV on average, and in two such oxides of Ag it was within 0.25."}, "notes": ["HSE06's band edges were sought on its k-mesh, at points where the ground state's bands lie at or near their edges, and where its own levels pointed to a narrower gap. So a place that symmetry doesn't fix is usually taken from those bands, and is only rough.", "The change that spin–orbit coupling makes to the gap is from HSE06 made self-consistent with it.", "Coordinates of k are in the reciprocal axes of the conventional cell."], "values": {"band_gap_eV": 2.34, "gap_type": "indirect", "valence_top_at": "R", "conduction_bottom_at": "X", "least_direct_gap_eV": 2.73, "least_direct_gap_at": "near k = (0.5, 0.5, 0.25)", "band_gap_with_spin_orbit_eV": 2.22, "least_direct_gap_with_spin_orbit_eV": 2.68}, "structure": {"cell": {"a": 6.6}, "sites": [["Na", "1a", 0, 0, 0], ["Ag", "3c", 0, 0.5, 0.5], ["Zr", "1b", 0.5, 0.5, 0.5], ["Te", "4e", 0.2597, 0.2597, 0.2597]], "relaxed_in": "r²SCAN+rVV10", "starting_structure": "a calculated one from the Open Quantum Materials Database"}, "ground_state": {"method": "r²SCAN+rVV10", "program": "dft", "energy_above_hull_meV_per_atom": 45, "band_gap_eV": 1.85, "band_gap_with_spin_orbit_eV": 1.75, "magnetic_order": "none"}, "run_times": {"this_property": ["HSE06 single point with band energies, 2 runs (9 atoms, bands at 3 k-points): 21 s (3×3×3 k-mesh) and 27 s (32 k-points) on 16 vCPUs (Intel Xeon).", "HSE06+SOC single point with band energies (9 atoms, 3×3×3 k-mesh, bands at 3 k-points): 68 s on 32 vCPUs (Intel Xeon).", "Together these used 49 vCPU-minutes."]}}